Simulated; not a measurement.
{"formula": "Ba2CoGe2O7", "space_group": "P-42_1m", "property": "altermagnetism and spin splitting", "method": {"name": "r²SCAN+U (U = 2.3 eV on Co)", "program": "dft", "known_error": "Its classing of a given order agreed with a second analysis for all 137 antiferromagnets in our tests, and r²SCAN overstated the largest splitting by 40% in the one metal that we set against photoemission (Yang et al., arXiv:2405.12575)."}, "notes": ["The splittings leave out spin–orbit coupling, and are between each band and the same band of the other spin at its k-point. Bands are paired in order of energy, which understates a splitting where they cross.", "A mean splitting is over a k-mesh with points where symmetry allows no splitting, which in our tests made it typically 5% too low, and can hide most of a small one.", "The search can miss an order that alternates from cell to cell, which would be no altermagnet. In our tests on 166 altermagnets that such a search had put below all other sorts of order, a missed one cut that lead by over 25% in a quarter of them, and lay below the altermagnet in two.", "The remaining notes are on the crystal's structure and ground state.", "In our tests on oxides, the gap in r²SCAN with a U missed measured ones by 0.5 eV on average, and was about as often too wide as too narrow.", "r²SCAN+U can choose the wrong magnetic order, or give one to a crystal that really has none."], "values": {"is_altermagnet": true, "largest_spin_moment_within_a_sphere_μB": 2.52, "wave_type": "g", "mean_splitting_in_the_top_1_eV_of_filled_states_eV": 0.0, "mean_splitting_in_the_bottom_1_eV_of_empty_states_eV": 0.001, "largest_splitting_in_those_filled_states_eV": 0.001, "is_clearly_below_other_sorts_of_order": false, "best_other_order_less_best_altermagnet_meV_per_magnetic_atom": 0.1}, "measured": ["Measured: ordered moment 2.81 μB (melilite type, orthorhombic Cmm2 description, single crystal, for Co, 0 K, unpolarized single-crystal neutron diffraction).", "Measured: ordered moment 2.7 μB (melilite type, orthorhombic Cmm2 description, single crystal, for Co, 4 K, spherical neutron polarimetry)."], "structure": {"cell": {"a": 8.398, "c": 5.565}, "sites": [["Ba", "4e", 0.1653, 0.6653, 0.4923], ["Co", "2a", 0, 0, 0], ["Ge", "4e", 0.3592, 0.8592, 0.0396], ["O", "2c", 0, 0.5, 0.8412], ["O", "4e", 0.3615, 0.8615, 0.7298], ["O", "8f", 0.0795, 0.1843, 0.8123]], "relaxed_in": "r²SCAN+U (U = 2.3 eV on Co)", "starting_structure": "a measured one from the Crystallography Open Database"}, "ground_state": {"method": "r²SCAN+U", "program": "dft", "energy_above_hull_meV_per_atom": 0, "magnetic_order": "antiferromagnetic"}, "notes_on_the_results": {"notes": ["In the calculated order, spins are parallel out to 5.56 Å, and opposed in all of the Co–Co pairs at 5.94 Å and in all at 8.14 Å. The real crystal's pattern can be another.", "It is an altermagnet, of g-wave type. No translation or inversion takes one spin's atoms to the other's, but a twofold screw rotation does. So the two spins' bands are split, with a sign that changes across four surfaces through Γ. Of the orders that were searched, the best that isn't an altermagnet lies within 0.5 meV per Co of it, which is too close to rank. That compares the best order of each sort on the structure and k-points of the search's rougher runs, and so leaves out what each gains by relaxing. Some planes of its magnetic atoms lie 5.9 Å apart, and with the spins reversed in every other period across those it would be no altermagnet. With no atom moved, that order lies 1.5 meV per Co higher. The energy that is given for the best other order counts that one too."]}, "run_times": {"this_property": ["r²SCAN+U single point (24 atoms, 24 k-points, spin-polarised): 46 s on 4 vCPUs (AMD EPYC).", "r²SCAN+U single point (48 atoms, 12 k-points, spin-polarised): 24 s on 16 vCPUs (AMD EPYC).", "Together these used 9.5 vCPU-minutes."]}}